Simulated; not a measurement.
{"formula": "TlAgS3", "space_group": "Pnma", "property": "relaxed structure and formation energy", "method": {"name": "r²SCAN+rVV10", "program": "our DFT code"}, "notes": ["The values with spin–orbit coupling rest on a further run, with no atom moved. All the others leave it out. In our tests on six compounds, our DFT code and VASP differed by 0.01 eV per atom on average in the coupling's effect on the formation energy.", "The hull is built from a list of measured and predicted phases of these elements, in the same method. Most of those were relaxed by a learned potential and then loosely by DFT, which in a few left the potential's cell as it was.", "In our tests the cohesive energies of 22 transition metals missed by 0.4 eV per atom on average, and a compound carries its elements' errors in proportion.", "Without spin–orbit coupling, which lowers free atoms of Tl, Pb, Bi and Po, the cohesive energy is too high.", "A label such as S1 counts that element's sites, in the structure's order.", "The formation energy is relative to hcp Tl, fcc Ag and orthorhombic S₈.", "r²SCAN+rVV10 puts Cu's and Ag's filled d levels too high, so such a compound's gap is typically 0.6 to 1.1 eV too narrow, and can close."], "caution": "Some of these results are doubtful; see the notes after them.", "structure": {"cell": {"a": 9.227, "b": 7.386, "c": 6.975}, "sites": [["Tl", "4c", 0.0913, 0.25, 0.3719], ["Ag", "4a", 0, 0, 0], ["S", "4c", 0.2995, 0.25, 0.7929], ["S", "8d", 0.1709, 0.0238, 0.742]], "relaxed_in": "r²SCAN+rVV10", "before_relaxation": {"source": "a calculated one from the Alexandria database", "space_group": "Pnma", "cell": {"a": 11.255, "b": 7.677, "c": 6.572}, "sites": [["Tl", "4c", 0.156, 0.25, 0.2915], ["Ag", "4a", 0, 0, 0], ["S", "4c", 0.2475, 0.25, 0.8307], ["S", "8d", 0.1489, 0.0336, 0.7426]]}}, "values": {"formation_energy_eV_per_atom": -0.122, "energy_above_hull_meV_per_atom": 66, "cohesive_energy_eV_per_atom": 3.07, "band_gap_eV": 1.29, "gap_is_direct": false, "least_direct_gap_eV": 1.32, "density_g_per_cm3": 5.71, "volume_Å3_per_atom": 23.76, "magnetic_order": "none", "formation_energy_with_spin_orbit_eV_per_atom": -0.093, "band_gap_with_spin_orbit_eV": 1.23, "least_direct_gap_with_spin_orbit_eV": 1.26, "dimensions_of_bonding": 3, "is_polar": false, "nearest_neighbours_Å": {"S–S": 2.08, "Ag–S": 2.4, "Tl–S": 3.12}, "neighbours": {"Tl": "8 S at 3.12 to 3.57 Å and 2 Ag at 3.29 Å [2 more S at 3.87 Å]", "Ag": "4 S (2 at 2.40 and 2 at 3.32 Å, the nearest two 180° apart) and 2 Tl at 3.29 Å [2 more S at 3.48 Å]", "S1": "2 S at 2.08 Å (107° apart), 2 Ag at 3.32 Å and 2 Tl at 3.51 and 3.57 Å", "S2": "1 S at 2.08 Å, 1 Ag at 2.40 Å (S–S–Ag 108°) and 3 Tl (1 at 3.12, 1 at 3.16 and 1 at 3.25 Å)"}, "shortest_distances_of_other_pairs_Å": {"Ag–Ag": 3.69}, "lowest_mixture_of_other_formulas": [{"formula": "AgS2", "space_group": "Pa-3", "share_of_atoms": 0.6, "formation_energy_eV_per_atom": -0.093, "structure_is_by_analogy": true}, {"formula": "TlS", "space_group": "I4/mcm", "share_of_atoms": 0.4, "formation_energy_eV_per_atom": -0.329, "structure_is_from": "the Materials Project"}], "energy_above_that_mixture_meV_per_atom": 66}, "notes_on_the_results": {"notes": ["DFT reaches this structure both by itself and after a learned potential has taken the relaxation's first steps. No distortion of lower symmetry was looked for, except any that an order of spins or orbitals brings, so the crystal may be unstable against one.", "The crystal's relaxation moved far from the starting structure.", "Through its 8 S, Tl shares edges with 4 Tl and 4 Ag, and corners with 6 Tl and 2 Ag. Through its 4 S, Ag shares edges with 4 Tl, and corners with 2 Tl and 2 Ag (Ag–S–Ag 68°).", "No moments survive from a start with parallel spins.", "The band gap is indirect, from a point near k = (0.39, 0, 0) to Γ. At their nearest, the two edges' k-points lie 0.26 Å⁻¹ apart. The least direct gap lies at Γ. Here k is in the reciprocal axes of the conventional cell."], "on_the_method": {"known_error": "On compounds with a large volume per atom in our tests, it missed measured formation enthalpies by 0.06 eV per atom and volumes by 1.7% on average. Its competing phases and elements may have used any of our builds. Put on one zero, their energies agreed within 0.13 meV per atom in nine of ten, but about one magnetic run in fifty ended in another state."}}, "run_times": {"relaxation_and_ground_state": ["The learned potential PET-MAD, first guess at the structure, which DFT may not use (20 atoms): 22 s on 4 vCPUs (AMD EPYC).", "Our DFT code, r²SCAN+rVV10 single point, 3 runs (20 atoms): from 15 s (3×3×3 k-mesh) to 39 s (18 k-points, spin-polarised) on 4 vCPUs (Intel Xeon), summing to 92 s.", "Our DFT code, r²SCAN+rVV10 relaxation, 6 runs (20 atoms): from 10 s (3×3×3 k-mesh, 3 steps) to 63 s (18 k-points, 17 steps) on 16 vCPUs (Intel Xeon), summing to 2.6 min.", "Our DFT code, r²SCAN+rVV10 single point with band energies, 2 runs (20 atoms, 24 k-points): 13 s (bands at 27 k-points) and 15 s (bands at 57 k-points) on 16 vCPUs (Intel Xeon).", "Our DFT code, r²SCAN+rVV10 single point with band energies (20 atoms, 24 k-points, bands at 7 k-points): 24 s on 4 vCPUs (Intel Xeon).", "Our DFT code, r²SCAN+rVV10+SOC single point with band energies (20 atoms, 3×3×3 k-mesh, bands at 13 k-points): 23 s on 16 vCPUs (Intel Xeon).", "Together these used 64 vCPU-minutes."]}}